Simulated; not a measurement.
{"formula": "LaMgB3O7", "space_group": "Cmme", "property": "electronic permittivity and Born charges", "method": {"name": "HSE06 perturbation theory, with the ions held, on the structure from r²SCAN", "program": "dft", "known_error": "In our tests of HSE06 on 19 crystals without moments, the electronic permittivity was typically 2% from the measured one, and at worst 35% too low."}, "notes": ["The indices and the reflectance, at normal incidence, hold well below the gap and above the vibrations, and the polarisability is by Clausius and Mossotti's relation. A single permittivity is a mean over directions, and the single index and the reflectance follow from the mean electronic permittivity. The principal indices are listed lowest first, and the birefringence is their spread.", "Tensors have x along a and y in the plane of a and b, and a Born tensor is that of the atom at its site's listed position, with a row for each direction of the field. An element's sites are numbered in the structure's order.", "The structure's stability wasn't tested in HSE06.", "The remaining notes are on the crystal's structure and ground state.", "The gap in r²SCAN is typically 20 to 30% too narrow, by our tests."], "values": {"electronic_permittivity": 3.26, "refractive_index": 1.81, "principal_refractive_indices": [1.793, 1.796, 1.829], "birefringence": 0.037, "reflectance_below_the_gap": 0.083, "electronic_polarisability_Å3_per_formula_unit": 11.3, "electronic_permittivity_tensor": [[3.35, 0, 0], [0, 3.23, 0], [0, 0, 3.21]], "born_charges_e": [{"site": "La", "mean": 4.13, "tensor": [[4.73, 0, -0.16], [0, 3.83, 0], [-0.06, 0, 3.84]]}, {"site": "Mg", "mean": 2.06, "tensor": [[1.8, 0, 0], [0, 2.15, 0.08], [0, 0.06, 2.25]]}, {"site": "B1", "mean": 2.58, "tensor": [[2.64, 0, 0], [0, 2.94, 0], [0, 0, 2.16]]}, {"site": "B2", "mean": 2.44, "tensor": [[2.26, 0, 0], [0, 2.41, 0.16], [0, -0.11, 2.64]]}, {"site": "O1", "mean": -2.04, "tensor": [[-1.87, 0, 0], [0, -2.46, 0], [0, 0, -1.79]]}, {"site": "O2", "mean": -1.96, "tensor": [[-1.79, 0, 0], [0, -1.61, -0.22], [0, -0.16, -2.48]]}, {"site": "O3", "mean": -1.92, "tensor": [[-2.06, 0.46, 0.04], [0.45, -2.02, 0.23], [0.01, 0.33, -1.69]]}]}, "structure": {"cell": {"a": 8.055, "b": 11.858, "c": 4.594}, "sites": [["La", "4e", 0.25, 0.25, 0], ["Mg", "4c", 0, 0, 0], ["B", "4b", 0.25, 0, 0.5], ["B", "8m", 0, 0.135, 0.4589], ["O", "4g", 0, 0.25, 0.3239], ["O", "8m", 0, 0.1385, 0.7629], ["O", "16o", 0.1476, 0.0755, 0.3158]], "relaxed_in": "r²SCAN", "starting_structure": "a guess, made by putting other elements into another crystal's structure, and relaxing or resizing it with learned potentials"}, "ground_state": {"method": "r²SCAN", "program": "dft", "energy_above_hull_meV_per_atom": 1, "magnetic_order": "none"}, "run_times": {"this_property": ["HSE06 single point (24 atoms, 12 k-points): 9 s on 16 vCPUs (AMD EPYC).", "HSE06 DFPT permittivity and Born charges with their ground state (24 atoms, 12 k-points, further k-points of its own for the field's response): 1.7 min on 16 vCPUs (Intel Xeon).", "Together these used 30 vCPU-minutes."]}}